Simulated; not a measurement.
{"material": "amorphous Ge₅₀Pb₃₆Al₁₄ oxide", "nominal_atomic_percent": {"Al": 5.45, "Ge": 19.46, "O": 61.09, "Pb": 14.01}, "how_its_cells_were_made": "The learned potential PET-MAD-S 1.6 cooled 6 melts of about 100 atoms (starting temperature 3400 to 3800 K) at 76 to 84 K/ps, with its pressure corrected to DFT's, to 45% of their starting temperature, and then to 300 K in a few ps. VASP, in r²SCAN+rVV10 without spin, then relaxed each glass's atoms and volume at 0 K. Springs kept the hot anions from pairing. So fast a quench leaves more disorder than a real glass has, and the composition may really crystallise or unmix.", "cells": 6, "density": {"method": "The volume that VASP's r²SCAN+rVV10 gave after the learned potential's quench.", "known_error": "It was 4% from the measured density (root mean square) in 45 oxide glasses and dense films.", "g_per_cm3": 5.69}, "thermal_conductivity": {"method": "Calculated by the harmonic theory of Allen and Feldman, in r²SCAN+rVV10 without spin, by our plane-wave PAW DFT code. That relaxed each cell's atoms again at its volume, to 0.003 eV/Å, and found its force constants by perturbation theory, at 500 eV and Γ. They were interpolated to 4×4×4 wavevectors, with the long-ranged forces of the Born charges. A mode's diffusivity sums its couplings to the others by the heat flux, and we gave that sum's delta function a Gaussian's standard deviation of 0.96 to 1 meV, which is four spacings of the lower half of the modes. The modes have Bose–Einstein statistics, and the structure is frozen at every temperature. Anharmonicity, the long free paths of sound waves, any electrons' heat and a film's interfaces are left out.", "known_error": "It usually reads low, and it failed its check on films. For about 55 bulk oxide glasses at room temperature, it gave a median 0.8 of the measured value, and 0.65 to 1.1 for eight in ten. About a quarter of those were measured as diffusivities, which we multiplied by our own heat capacities. For 19 oxide and nitride films the median was 0.8 too, but that range was 0.5 to 1.6, and it predicted the changes between one laboratory's films no better than assuming none. In–Zn and In–Ga–Zn oxides read 0.45 to 0.75, and no oxide of Hf or Zr could be checked. Other temperatures are nearly unchecked, and the cold values can be much lower still, as Si₃N₄'s was at 100 K.", "numerical_tests": "In tests on three to fourteen oxide cells each, other k-points, a higher cutoff or HSE06 moved the value at 300 K by under 2%. Twice the atoms moved Al₂O₃'s by 2%, and SiO₂'s by −1 ± 8%. VASP's force constants, with our own sum, agreed within 3% in two cells.", "cautions": ["Some of these results are doubtful; see the notes after them."], "at_300_k_w_per_m_k": 0.444, "its_standard_error_over_the_cells": 0.02, "by_cell_at_300_k_w_per_m_k": {"1": 0.376, "2": 0.465, "3": 0.414, "4": 0.474, "5": 0.531, "6": 0.406}, "thermal_diffusivity_at_300_k_mm2_per_s": 0.228, "by_temperature_w_per_m_k": {"100 K": 0.266, "150 K": 0.34, "200 K": 0.388, "250 K": 0.421, "300 K": 0.444, "400 K": 0.475, "500 K": 0.492, "600 K": 0.503}, "notes_on_the_results": {"cautions": ["In cell 5, some interpolated modes away from Γ are imaginary, and are left out."]}}, "minimum_thermal_conductivity": {"method": "Cahill and Pohl's formula, for comparison, with the speeds of sound from Voigt's averages of VASP's r²SCAN+rVV10 elastic constants. For those a learned potential proposed how the ions follow a strain.", "known_error": "For about 75 oxides and nitrides, the value at 300 K was a median 1.0 times the measured one, and 0.7 to 1.6 for eight in ten. Such cells' Young's moduli average about a fifth under the measured ones, so the speeds are probably a tenth low.", "longitudinal_and_transverse_speeds_km_per_s": [3.22, 1.73], "at_300_k_w_per_m_k": 0.56, "at_high_temperature_w_per_m_k": 0.59}, "thermodynamics": {"method": "Our harmonic sums over the same r²SCAN+rVV10 modes of our DFT code, at constant volume.", "known_error": "They weren't checked against measurements. They leave out anharmonicity, expansion, the glass transition and the configurational entropy.", "heat_capacity_j_per_g_k": {"100 K": 0.17, "150 K": 0.231, "200 K": 0.278, "250 K": 0.314, "300 K": 0.342, "400 K": 0.38, "500 K": 0.403, "600 K": 0.418}, "vibrational_entropy_at_300_k_j_per_k_and_mole_of_atoms": 23.5, "zero_point_energy_mev_per_atom": 68.7}, "vibrations": {"method": "Our sums over the same harmonic r²SCAN+rVV10 modes and Allen–Feldman diffusivities of our DFT code, with the cells pooled. A participation ratio is 1 where all atoms share a mode's energy equally.", "known_error": "They weren't checked against measurements. In four cells of various glasses, VASP's wavenumbers agreed within about 5 cm⁻¹ (root mean square). So small a cell describes the lowest band poorly, and overstates a localised mode's participation ratio.", "columns": ["per cent of the modes", "their mean diffusivity in mm²/s", "per cent of the conductivity at 300 K", "their mean participation ratio at Γ", "per cent of the infrared intensity at Γ, by the Born charges of every cell"], "by_wavenumber_per_cm": {"0 to 100": [17.9, 0.312, 32.6, 0.2, 2.4], "100 to 200": [16.7, 0.252, 23.6, 0.41, 4.5], "200 to 300": [15.7, 0.241, 19.7, 0.38, 9.6], "300 to 400": [12.2, 0.221, 12.7, 0.32, 13.7], "400 to 500": [6.9, 0.138, 4.0, 0.17, 8.8], "500 to 600": [7.8, 0.095, 2.5, 0.14, 10.2], "600 to 700": [4.4, 0.084, 1.0, 0.1, 9.9], "700 to 800": [8.5, 0.117, 2.1, 0.11, 24.3], "800 to 900": [7.2, 0.122, 1.5, 0.12, 11.9], "900 to 1000": [2.6, 0.05, 0.2, 0.04, 4.4], "1000 to 1100": [0.2, 0.018, 0.0, 0.02, 0.3]}}, "dielectric_response": {"method": "Perturbation theory in r²SCAN+rVV10 by our DFT code, on a shifted 2×2×2 mesh, with the ions' part from the harmonic modes at Γ. One soft mode can dominate that part in a cell, so these are medians over every cell.", "known_error": "These weren't themselves checked against measurements. In 356 oxide cells both constants were a median 2% above those of a method in VASP, whose static constant erred by about 25% against measured oxides. That one was 1.6 to 1.8 times too high for five of nine films with much La or Zr, and only 0.4 to 0.6 of the four highest measured constants, those of Nb₂O₅, SrTa₂O₆, LaLuO₃ and a bismuth borate.", "electronic_dielectric_constant": 3.6, "static_dielectric_constant": 12.6, "mean_born_charges_e": {"Al": 2.76, "Ge": 3.39, "O": -1.99, "Pb": 2.89}}, "run_times": ["r²SCAN+rVV10 relaxation, perturbation theory with a field and Allen–Feldman sums in our DFT code, 6 runs (98 to 103 atoms): 636 to 1,411 s each on 16 vCPUs (AMD EPYC, Intel Xeon)."]}